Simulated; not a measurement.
{"formula": "LaZrSbO6", "space_group": "P-31c", "property": "electronic permittivity and Born charges", "method": {"name": "HSE06 perturbation theory, with the ions held, on the structure from r²SCAN", "program": "dft", "known_error": "In our tests of HSE06 on 19 crystals without moments, the electronic permittivity was typically 2% from the measured one, and at worst 35% too low."}, "notes": ["The indices and the reflectance, at normal incidence, hold well below the gap and above the vibrations, and the polarisability is by Clausius and Mossotti's relation. A single permittivity is a mean over directions, and the single index and the reflectance follow from the mean electronic permittivity. The principal indices are listed lowest first, and the birefringence is their spread.", "Tensors have x along a and y in the plane of a and b, and a Born tensor is that of the atom at its site's listed position, with a row for each direction of the field.", "The structure's stability wasn't tested in HSE06.", "The values leave out spin–orbit coupling.", "The remaining notes are on the crystal's structure and ground state.", "The gap in r²SCAN is typically 20 to 30% too narrow, by our tests."], "values": {"electronic_permittivity": 3.67, "refractive_index": 1.92, "principal_refractive_indices": [1.831, 1.958, 1.958], "birefringence": 0.127, "reflectance_below_the_gap": 0.099, "electronic_polarisability_Å3_per_formula_unit": 14.7, "electronic_permittivity_tensor": [[3.83, 0, 0], [0, 3.83, 0], [0, 0, 3.35]], "born_charges_e": [{"site": "La", "mean": 4.43, "tensor": [[4.18, 0.03, 0], [-0.03, 4.18, 0], [0, 0, 4.92]]}, {"site": "Zr", "mean": 4.95, "tensor": [[5.61, 0, 0], [0, 5.61, 0], [0, 0, 3.62]]}, {"site": "Sb", "mean": 4.63, "tensor": [[5.15, 0, 0], [0, 5.15, 0], [0, 0, 3.59]]}, {"site": "O", "mean": -2.33, "tensor": [[-2.77, -0.25, 0.55], [-0.19, -2.21, -0.65], [0.54, -0.71, -2.02]]}]}, "structure": {"cell": {"a": 5.422, "c": 10.268}, "sites": [["La", "2b", 0, 0, 0], ["Zr", "2c", "1/3", "2/3", 0.25], ["Sb", "2d", "2/3", "1/3", 0.25], ["O", "12i", 0.0158, 0.3753, 0.6422]], "relaxed_in": "r²SCAN", "starting_structure": "a calculated one from the Alexandria database"}, "ground_state": {"method": "r²SCAN", "program": "dft", "energy_above_hull_meV_per_atom": 48, "magnetic_order": "none"}, "run_times": {"this_property": ["HSE06 single point (18 atoms, 12 k-points): 7 s on 16 vCPUs (AMD EPYC).", "HSE06 DFPT permittivity and Born charges with their ground state (18 atoms, 12 k-points, further k-points of its own for the field's response): 30 s on 16 vCPUs (AMD EPYC).", "Together these used 9.9 vCPU-minutes."]}}